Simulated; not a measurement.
{"formula": "RbBrF2", "space_group": "P6_3/mmc", "property": "electric field gradients and quadrupole couplings", "method": {"name": "r²SCAN", "program": "dft", "known_error": "In our tests on 74 crystals, 83 quadrupole couplings of various elements lay typically 10% from the measured ones, and within 25% four times in five, though small ones can be far off."}, "notes": ["The gradients are for atoms at rest. Vzz is the tensor's principal value of largest size. A coupling is the size of eQVzz/h, for the isotope's tabulated quadrupole moment Q (Stone, IAEA, INDC(NDS)-0833, 2021).", "The remaining notes are on the crystal's structure and ground state.", "The gap of a halide in r²SCAN is typically 25 to 35% too narrow, by our tests."], "structure": {"cell": {"a": 4.61, "c": 11.743}, "sites": [["Rb", "2a", 0, 0, 0], ["Br", "2c", "1/3", "2/3", 0.25], ["F", "4f", "1/3", "2/3", 0.0817]], "relaxed_in": "r²SCAN", "starting_structure": "a calculated one from the Alexandria database"}, "values": {"sites": {"Rb": {"Vzz_1e21_V_per_m2": 6.88, "asymmetry": 0.0, "isotope": "87Rb", "quadrupole_coupling_size_MHz": 22.2, "highest_NQR_line_MHz": 11.1}, "Br": {"Vzz_1e21_V_per_m2": 148, "asymmetry": 0.0, "Vzz_axis": "along c (towards a neighbouring F)", "isotope": "79Br", "quadrupole_coupling_size_MHz": 1104, "highest_NQR_line_MHz": 552}, "F": {"Vzz_1e21_V_per_m2": 19.7, "asymmetry": 0.0}}}, "ground_state": {"method": "r²SCAN", "program": "dft", "energy_above_hull_meV_per_atom": 0, "magnetic_order": "none"}, "notes_on_the_results": {"notes": ["By Löwdin's projections, Br's p orbital along the axis of Vzz holds 0.71 electrons, and the two across it 1.98 each on average. These counts move charge from anions to cations, so they compare only between sites with like neighbours, and to about 0.03 electron. In our tests such counts followed large changes of a gradient, but not always those of about 10%."]}, "run_times": {"this_property": ["r²SCAN single point with electric field gradients (8 atoms, 256 k-points): 7 s on 4 vCPUs (Intel Xeon).", "r²SCAN single point (8 atoms, 256 k-points): 7 s on 4 vCPUs (Intel Xeon).", "Together these used 56 vCPU-seconds."]}}